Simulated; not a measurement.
{"formula": "K2Pb(SO4)2", "space_group": "R-3m", "property": "point defect", "of": {"defect": "Bi on Pb's site"}, "method": {"name": "HSE06 supercell at one k-point, with the atoms held where r²SCAN left them after a search in PBEsol, and corrected for its size", "program": "VASP 6.6.1, with our DFT code for the band gap and the permittivities, and pydefect 0.10.1 for the correction", "known_error": "Twenty donors' levels were 0.13 eV from measured ones on average, but the eight deeper than 0.1 eV were 0.3 off and the worst 1.2."}, "notes": ["Charges from +1 to −3 were calculated, in a supercell of 78 atoms whose images lie 10.9 Å apart. There, at one mean-value k-point, away from Γ, VASP relaxed 23 defect structures with PBEsol, and then, with r²SCAN, the best at each charge that the defect held. A relaxation stops, often at its first step in the second functional, once it is predicted to gain under 4 meV more in the first or 8 meV in the second, and that gain is counted. One that runs out of steps may have up to 50 meV left. The size correction (after Kumagai and Oba) uses a static permittivity of 8 to 45 by axis.", "Spin–orbit coupling is left out, and could move a level in the 6p shell of Bi by half an eV or more, though hardly one in its 6s shell.", "In such a compound of Pb, HSE06's gap may be too wide as well as too narrow, and the levels' depths err with it.", "The remaining notes are on the crystal's structure and ground state.", "The gap in r²SCAN is typically 20 to 30% too narrow, by our tests.", "With spin–orbit coupling a gap in r²SCAN is usually too narrow, so it needn't be nearer the real one than the gap without."], "caution": "Some of these results are doubtful; see the notes after them.", "structure": {"cell": {"a": 5.495, "c": 20.831}, "sites": [["K", "6c", 0, 0, 0.2019], ["Pb", "3a", 0, 0, 0], ["S", "6c", 0, 0, 0.4022], ["O", "6c", 0, 0, 0.3315], ["O", "18h", 0.1471, 0.8529, 0.5734]], "relaxed_in": "r²SCAN", "starting_structure": "a measured one from the Crystallography Open Database"}, "values": {"host_band_gap_eV": 6.07, "stable_charges": null, "transition_levels": [{"charges": "+1/0", "above_valence_band_eV": 4.14, "below_conduction_band_eV": 1.93}, {"charges": "0/-1", "above_valence_band_eV": 4.68, "below_conduction_band_eV": 1.38}, {"charges": "-1/-3", "above_valence_band_eV": null, "below_conduction_band_eV": null}]}, "ground_state": {"method": "r²SCAN", "program": "our DFT code", "energy_above_hull_meV_per_atom": 0, "magnetic_order": "none"}, "notes_on_the_results": {"notes": ["VASP then ran HSE06 on five of the defect's structures and on the perfect cell, with the atoms held. Those are the states that were stable in r²SCAN or might become so, and the hybrid hasn't tested any other charge. The valence-band top is the perfect cell's highest level, moved by r²SCAN's step from its k-point to the true top, and the gap of 6.1 eV is HSE06's by our DFT code. These values leave out spin–orbit coupling, which narrows the ground state's gap by 0.72 eV.", "The study in r²SCAN has these doubts. At a charge of −3, but for the move of the conduction-band bottom to HSE06's, electrons are bound hardly more deeply than in the perfect crystal, if at all, and may lie on the host. So that charge isn't counted. Whether a charge more negative than −1 is stable isn't known, since that turns on an energy that this method can't give. The hybrid ran only on its structures, so a level beside a charge of −3 isn't settled here either.", "As the Fermi level rises through the gap, the defect's charge seems to go from +1 to 0, then −1, then −3. (+1/0) lies 4.14 eV above the valence-band top and 1.93 eV below the conduction-band bottom. (0/−1) lies 4.68 eV above the valence-band top and 1.38 eV below the conduction-band bottom. (−1/−3) isn't settled, and came out 5.35 eV above the valence-band top and 0.72 eV below the conduction-band bottom. It takes more than one electron at once, but there the charge −2 lies 0.08 eV higher, so near that a negative U isn't shown.", "Counting from the valence-band top, the study from r²SCAN's energies, in the same gap, has (+1/0) at 4.17 eV; (0/−1) at 4.69 eV; (−1/−3) at 5.46 eV. Not all of that study's levels are settled.", "At a charge of +1, it has 10 O at 2.43 to 3.37 Å, where Pb had 12 O at 2.63 to 3.17 Å (of which 2 O are now 3.61 to 3.67 Å away), and lies 0.3 Å off the site. At a charge of 0, with one unpaired electron and 87% of the atoms' spin on one Bi, it has 12 O at 2.47 to 3.26 Å, where Pb had 12 O at 2.63 to 3.17 Å. At a charge of −1, with two unpaired electrons and 87% of the atoms' spin on one Bi, it has 12 O at 2.53 to 3.33 Å, where Pb had 12 O at 2.63 to 3.17 Å. At a charge of −3, it has 4 O at 2.43 to 3.09 Å, where Pb had 12 O at 2.63 to 3.17 Å (of which 8 O are now 3.31 to 4.51 Å away), and lies 1.3 Å off the site, and 2 O atoms have moved 1.0 to 1.1 Å away from the defect's site.", "No charge more positive than +1 was calculated, so this Bi was never pentavalent, and a level may be missing low in the gap. Each charge's spin was chosen at a k-point that splits degenerate levels, and in PBEsol unless another came close there, so a higher one may be the true one. Only the nearest neighbours are listed, so longer bonds may be left out.", "The remaining notes are on the crystal's structure and ground state.", "Learned potentials relaxed some other structures of this formula and put them higher, and DFT didn't calculate them, so one may still be lower."]}, "run_times": {"this_property": ["Our DFT code, r²SCAN single point, 2 runs (13 atoms): 7 s (108 k-points) and 9 s (245 k-points) on 4 vCPUs (AMD EPYC).", "Our DFT code, HSE06 single point with band energies (13 atoms, 36 k-points, bands at 3 k-points): 33 s on 16 vCPUs (AMD EPYC).", "Our DFT code, r²SCAN single point with band energies (13 atoms, 108 k-points, bands at 4 k-points): 6 s on 4 vCPUs (AMD EPYC).", "Our DFT code, r²SCAN DFPT Γ-point phonons, permittivity and Born charges with their ground state (13 atoms, 108 k-points, further k-points of its own for the field's response): 24 s on 16 vCPUs (AMD EPYC).", "pydefect, finite-size charge corrections, 27 runs: 2 to 4 s each on 4 vCPUs, summing to 84 s.", "Its runs, timed or not, include those on the perfect crystal, and the semilocal search for the defect's structures."]}}